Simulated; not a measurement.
{"formula": "SrAu4Ga", "space_group": "Cmcm", "property": "optical response and colour of a metal", "method": {"name": "r²SCAN", "program": "dft", "known_error": "In our tests on 21 metals, its reflectance near 633 nm missed the measured one by 4 percentage points in the median, but by 19 to 28 in copper, TiN and AuAl₂, and in an earlier test by 38 in VN."}, "notes": ["The spectrum is that of independent particles, without local fields or spin–orbit coupling. The free electrons' damping isn't calculated, but taken as 0.1 eV. The transitions between bands are smeared by 0.1 eV, and their lifetimes, which would smooth peaks and dips, are left out.", "A reflectance is a flat surface's at normal incidence, and the colour is that of its mirror reflection in daylight. They and ε are means over polarisations. The film is free-standing and has that mean ε, and the sunlight is AM1.5G. The sphere is far smaller than the wavelength, and a value for a range is a mean over photon energy.", "r²SCAN puts the filled d bands of Au too high, so any transitions from them begin too low, in a true metal by some tenths of an eV.", "The lowest plasmon is taken as the first energy at which ε₁ rises through zero with an ε₂ under 2, or under 5 if that zero is sharp. The strongest peak of energy loss can lie far higher. Over 8 eV ε₁ often grazes zero, so the plasmon can be many eV wide, and another zero could have counted. Its energy hasn't been tested against measurement."], "structure": {"cell": {"a": 4.356, "b": 16.563, "c": 6.873}, "sites": [["Sr", "4c", 0, 0.3892, 0.25], ["Au", "4a", 0, 0, 0], ["Au", "4c", 0, 0.5765, 0.25], ["Au", "8f", 0, 0.1728, 0.0493], ["Ga", "4c", 0, 0.7361, 0.25]], "relaxed_in": "r²SCAN", "starting_structure": "a calculated one from the Alexandria database"}, "values": {"unscreened_plasma_energy_of_free_electrons_eV": 5.05, "least_unscreened_plasma_energy_over_polarisations_eV": 4.17, "polarisation_of_plasmon_and_onset": "along c", "lowest_plasmon_eV": 11.44, "interband_onset_eV": null, "reflectance_percent": {"450 nm": 67, "550 nm": 74, "633 nm": 74, "650 nm": 74}, "permittivity_at_633_nm": {"ε1": -17, "ε2": 16}, "interband_ε2": {"0.5 eV": 78, "0.75 eV": 67, "1 eV": 49, "1.25 eV": 38, "1.5 eV": 25, "2 eV": 15, "3 eV": 5.2, "5 eV": 4.8}, "plasmonic_quality_−ε1/ε2_at_633_nm": 1.0, "colour_CIELAB": {"L*": 89, "a*": -2, "b*": 6, "C*": 6}, "sunlight_absorbed_by_an_opaque_piece_percent": 27, "daylight_through_a_10_nm_film_percent": 29, "width_of_hyperbolic_range_eV": 0.0, "absorption_of_a_small_sphere_in_water_um2_per_um3": {"400 to 700 nm": 25, "700 to 1350 nm": 3.2}, "mean_interband_ε2_from_800_to_2500_nm": 50}, "ground_state": {"method": "r²SCAN", "program": "dft", "energy_above_hull_meV_per_atom": 93, "magnetic_order": "none"}, "notes_on_the_results": {"notes": ["The free electrons' plasma energy is 5.05 eV (5.2 along a, 4.2 along b and 5.7 along c). The plasmon is given for light polarised along c, where the crystal conducts best. That polarisation's ε₁ first rises through zero at 5.48 eV, but with an ε₂ of 3.9 that is too damped to count as a plasmon. With such a loss a zero counts only if its width is under a fifth of its energy, and this one's width is more than that energy. The lowest zero that is sharp, or has little loss, is the plasmon at 11.44 eV.", "For light polarised along c, the ε₂ of the transitions between bands is already over 1 at 0.3 eV, the lowest energy that is looked at, so no onset is given. A clear window, in which it stays under 1 just above the plasmon, is looked for only where the plasmon lies under 5 eV.", "At 633 nm, depending on the polarisation, it reflects 73% along a, 73% along b and 76% along c, a contrast of 3 points.", "The absorption of a small sphere of it in water has no strong, clear peak between 0.5 and 5 eV, but rises to 77 μm² per μm³ by 5 eV. The sphere's plasmon needs ε₁ near −3.5 and a small ε₂.", "From 5.49 eV to 7.01 eV, ε₁ is negative for one polarisation and positive for another, and that is the widest of several such stretches. But to count as hyperbolic it has to be larger in size than ε₂ in both, and no such range is 0.05 eV wide. Within that stretch it comes nearest at 6.60 eV, where ε is −0.10 + 3.5i along a, −0.97 + 3.8i along b and 0.32 + 3.8i along c."]}, "run_times": {"this_property": ["r²SCAN single point with independent-particle optics (12 atoms, 240 k-points, 120-point k-mesh for the optics, 182 bands, k·p interpolation between the k-points): 4.3 min on 4 vCPUs (Intel Xeon)."]}}